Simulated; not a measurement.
{"material": "amorphous Al₃₉Si₃₅K₂₆ oxide", "family": "silicate glasses and oxynitrides", "design": {"base": "Al", "second": "Si", "second_percent": 35, "third": "K", "third_percent": 26, "fourth": null, "fourth_percent": 0, "nitrogen": 0}, "nominal_atomic_percent": {"Al": 16.15, "K": 10.77, "O": 58.59, "Si": 14.49}, "method": "One cell of this glass, which learned potentials quenched from the melt and DFT then relaxed. One cell's values scatter about the glass's. Springs kept the hot anions from pairing. So fast a quench leaves more disorder than a real glass has, and the composition may really crystallise or unmix. VASP then calculated the cells in r²SCAN+rVV10 at one k-point, without spin. A cell counts as relaxed if no force is over 0.15 eV/Å. A learned potential proposes how the ions follow a strain or a field, and directions in which it slides are pinned. That can leave one cell's modulus a fifth too high. The moduli are Voigt's averages, an upper bound. Neighbours are counted within 1.32 times the cation's usual distance to its three nearest anions, and their means are over the cations. The mean bond length averages each kind of bond's median. The formation energy is from the elements' crystals and molecules, whose runs had their own cutoff and k-meshes, with no correction. The electrons' responses are plain r²SCAN's. The spectrum is of independent electrons on a finer mesh, with the empty bands raised by HSE06's shift. Tauc's line is fitted where α is 30,000 to 200,000 per cm, and no gap is given where it ends well below the cells' lowest transitions. The index is at 633 nm, from ε∞ in a finite field, with that spectrum's dispersion.", "check_against_measurements": {"summary": "Against measurements on dense films and bulk glasses of oxides and oxynitrides, this method's mean error, and its root-mean-square error in a change, were: density 1% low and 5% (45 cases); Young's modulus 18% low and 21% (29 cases); index 1% high and 3% (34 cases); dielectric constant κ 3% low and 37% (76 cases); Tauc gap 13% low and 23% (31 cases, and 1 with no value). Over amorphous materials of all sorts, they were 1% high and 2% for 50 bond lengths, and 1% high and 13% for 53 coordination numbers. No formation energy or thermal conductivity was compared.", "properties": {"density": {"bar": "met", "least_change_taken_as_resolved": "12%"}, "Young's modulus": {"bar": "missed, with an error in a change of 21% (23% among films), against a bar of 11% and 64% for predicting no change", "least_change_taken_as_resolved": "26%"}, "refractive index": {"bar": "missed, with an error in a change of 4.1% among films, against a bar of 3.5% and 19% for predicting no change", "least_change_taken_as_resolved": "7%"}, "dielectric constant κ": {"bar": "missed, with an error in a change of 37% (45% among films), against a bar of 15% and 90% for predicting no change", "least_change_taken_as_resolved": "45%"}, "Tauc gap": {"bar": "missed, with an error in a change of 23%, against a bar of 9% and 39% for predicting no change", "least_change_taken_as_resolved": "26%"}, "mean bond length": {"bar": "missed, with an error in a change of 2.7% among films, against a bar of 2% and 22% for predicting no change", "least_change_taken_as_resolved": "4%"}, "mean coordination number": {"bar": "missed, with an error in a change of 13% (15% among films), against a bar of 10% and 69% for predicting no change", "least_change_taken_as_resolved": "17%"}}}, "atoms_in_the_cell": {"Al": 17, "K": 11, "O": 61, "Si": 15}, "density_g_per_cm3": 2.384, "youngs_modulus_gpa": 62.514, "mean_coordination": 4.791, "mean_bond_length_angstrom": 2.147, "formation_energy_ev_per_atom": -2.98, "static_dielectric_constant": 6.024, "refractive_index": 1.504, "tauc_gap_ev": 5.854, "bulk_modulus_gpa": 45.334, "shear_modulus_gpa": 24.609, "electronic_dielectric_constant": 2.233, "hse06_gap_between_levels_at_gamma_ev": 5.5, "failures": [], "structure_from_the_learned_potential": {"cubic_cell_side_angstrom": 11.701, "positions_angstrom": {"Al": [[2.676, 2.853, 4.91], [6.611, 2.071, 8.403], [10.477, 9.253, 5.577], [0.989, 8.021, 7.569], [8.933, 1.031, 3.19], [6.713, 6.966, 4.372], [10.094, 6.741, 3.962], [9.555, 9.676, 2.65], [5.909, 6.324, 11.612], [7.704, 7.591, 2.143], [10.854, 6.035, 7.275], [11.219, 10.393, 9.236], [4.636, 2.552, 10.713], [9.553, 4.423, 5.758], [6.288, 8.333, 7.363], [0.498, 4.557, 2.544], [11.426, 2.367, 4.511]], "K": [[11.694, 2.735, 8.549], [3.538, 5.911, 6.901], [2.842, 1.652, 1.695], [4.295, 8.544, 1.842], [8.61, 11.696, 6.75], [6.109, 10.67, 4.36], [9.506, 6.692, 11.215], [7.65, 4.257, 2.486], [7.836, 10.38, 10.984], [1.26, 8.518, 3.662], [7.494, 5.501, 7.952]], "O": [[9.986, 7.161, 8.326], [1.829, 11.263, 5.895], [10.753, 1.035, 3.486], [3.838, 0.984, 10.873], [11.129, 10.28, 2.23], [6.754, 0.359, 8.772], [0.184, 8.48, 6.153], [8.865, 8.657, 1.432], [1.143, 3.218, 3.863], [3.55, 3.64, 11.496], [3.213, 1.285, 4.351], [7.221, 6.42, 1.006], [2.249, 10.888, 9.699], [5.65, 5.698, 3.825], [6.261, 2.636, 11.325], [6.491, 8.283, 3.203], [5.809, 3.113, 4.289], [7.714, 3.12, 9.226], [5.017, 7.681, 8.425], [2.469, 1.615, 8.688], [0.202, 1.615, 6.018], [7.956, 1.661, 4.496], [4.89, 2.586, 8.836], [8.361, 6.571, 3.539], [6.627, 2.133, 6.682], [10.882, 10.946, 5.49], [2.029, 4.832, 1.657], [9.641, 9.703, 9.071], [11.449, 6.054, 3.1], [10.192, 3.515, 4.47], [9.091, 9.063, 6.594], [10.126, 8.563, 3.985], [6.11, 10.072, 7.03], [2.56, 8.805, 7.775], [0.628, 8.954, 9.238], [7.591, 8.179, 8.543], [1.215, 1.392, 10.763], [1.406, 11.534, 3.337], [11.681, 11.473, 7.927], [8.57, 11.046, 3.071], [5.161, 10.111, 9.466], [5.691, 7.986, 11.02], [11.084, 11.198, 10.765], [6.454, 7.284, 6.027], [4.436, 0.349, 7.573], [0.285, 0.826, 1.268], [7.827, 4.175, 5.6], [3.241, 8.564, 10.296], [3.484, 4.376, 4.603], [10.108, 6.145, 5.617], [3.27, 2.755, 6.596], [3.555, 10.281, 3.994], [10.432, 2.019, 11.229], [4.465, 3.921, 2.217], [10.196, 4.411, 7.393], [8.691, 3.881, 11.632], [6.581, 5.119, 10.49], [10.951, 3.796, 1.475], [4.317, 6.02, 0.634], [0.843, 6.299, 7.643], [8.925, 2.014, 1.739]], "Si": [[11.545, 0.859, 11.425], [2.491, 0.733, 10.041], [0.002, 11.696, 2.622], [3.78, 1.834, 7.773], [9.101, 8.507, 8.114], [4.843, 4.335, 3.761], [7.069, 2.78, 5.273], [7.33, 3.69, 10.705], [0.325, 0.013, 6.351], [2.258, 9.339, 9.262], [4.821, 8.515, 9.787], [2.628, 11.469, 4.457], [3.527, 4.673, 1.054], [5.598, 11.06, 8.198], [9.804, 2.935, 0.744]]}}, "structure_relaxed_by_dft": {"cubic_cell_side_angstrom": 11.677, "positions_angstrom": {"Al": [[2.66, 2.869, 4.899], [6.602, 2.062, 8.393], [10.46, 9.241, 5.558], [1.006, 7.998, 7.537], [8.913, 1.033, 3.184], [6.706, 6.953, 4.361], [10.075, 6.726, 3.957], [9.541, 9.648, 2.637], [5.899, 6.318, 11.578], [7.696, 7.564, 2.13], [10.828, 6.011, 7.263], [11.198, 10.374, 9.223], [4.631, 2.547, 10.689], [9.516, 4.415, 5.747], [6.269, 8.309, 7.346], [0.501, 4.551, 2.533], [11.395, 2.37, 4.502]], "K": [[11.67, 2.733, 8.552], [3.558, 5.841, 6.954], [2.827, 1.655, 1.696], [4.289, 8.518, 1.859], [8.593, 0.002, 6.735], [6.114, 10.655, 4.348], [9.55, 6.671, 11.201], [7.62, 4.231, 2.482], [7.797, 10.275, 10.933], [1.306, 8.438, 3.677], [7.48, 5.494, 7.945]], "O": [[9.953, 7.138, 8.303], [1.836, 11.253, 5.91], [10.728, 1.032, 3.491], [3.841, 0.979, 10.851], [11.115, 10.251, 2.225], [6.736, 0.348, 8.753], [0.192, 8.473, 6.133], [8.861, 8.623, 1.42], [1.132, 3.224, 3.846], [3.538, 3.639, 11.449], [3.206, 1.298, 4.353], [7.204, 6.389, 1.004], [2.24, 10.858, 9.698], [5.624, 5.709, 3.803], [6.251, 2.632, 11.312], [6.497, 8.272, 3.195], [5.76, 3.122, 4.295], [7.71, 3.107, 9.208], [5.008, 7.648, 8.413], [2.463, 1.606, 8.66], [0.214, 1.63, 6.006], [7.913, 1.661, 4.473], [4.882, 2.578, 8.82], [8.347, 6.545, 3.53], [6.601, 2.123, 6.673], [10.86, 10.934, 5.488], [2.015, 4.831, 1.634], [9.625, 9.688, 9.04], [11.432, 6.044, 3.1], [10.148, 3.502, 4.461], [9.068, 9.041, 6.564], [10.105, 8.542, 3.974], [6.089, 10.044, 7.005], [2.572, 8.794, 7.751], [0.626, 8.928, 9.204], [7.566, 8.178, 8.533], [1.218, 1.392, 10.745], [1.411, 11.509, 3.349], [11.657, 11.469, 7.929], [8.563, 11.022, 3.059], [5.119, 10.093, 9.436], [5.695, 7.987, 11.002], [11.07, 11.16, 10.762], [6.458, 7.252, 6.021], [4.423, 0.351, 7.535], [0.289, 0.828, 1.28], [7.79, 4.172, 5.59], [3.225, 8.522, 10.279], [3.442, 4.406, 4.576], [10.079, 6.131, 5.609], [3.268, 2.783, 6.582], [3.565, 10.259, 4.012], [10.414, 2.017, 11.2], [4.448, 3.921, 2.2], [10.16, 4.388, 7.38], [8.675, 3.89, 11.606], [6.554, 5.111, 10.451], [10.932, 3.805, 1.46], [4.304, 6.022, 0.614], [0.846, 6.277, 7.604], [8.913, 2.014, 1.735]], "Si": [[11.526, 0.856, 11.41], [2.492, 0.73, 10.019], [0.008, 11.666, 2.632], [3.774, 1.839, 7.747], [9.077, 8.491, 8.09], [4.81, 4.348, 3.744], [7.03, 2.776, 5.263], [7.315, 3.687, 10.681], [0.329, 0.027, 6.352], [2.255, 9.315, 9.242], [4.805, 8.495, 9.77], [2.633, 11.449, 4.47], [3.513, 4.672, 1.031], [5.576, 11.035, 8.169], [9.785, 2.938, 0.736]]}}, "run_times": ["melt and quench on the learned potential PET-MAD-S 1.6 (with VASP's single points, to correct its pressure), 6 runs (96 to 104 atoms): 4,627 to 6,455 s each on 4 vCPUs (AMD EPYC, Intel Xeon).", "r²SCAN+rVV10 relaxation in VASP, 6 runs (96 to 104 atoms): 441 to 1,113 s each on 16 vCPUs (AMD EPYC, Intel Xeon).", "r²SCAN response to a field in VASP, 4 runs (96 to 104 atoms): 1,711 to 2,375 s each on 16 vCPUs (AMD EPYC).", "r²SCAN+rVV10 force constants in VASP, 4 runs (96 to 104 atoms): 775 to 1,136 s each on 16 vCPUs (AMD EPYC).", "r²SCAN+rVV10 elastic constants in VASP, 6 runs (96 to 104 atoms): 822 to 3,517 s each on 16 vCPUs (AMD EPYC, Intel Xeon).", "HSE06 levels in VASP, 4 runs (96 to 104 atoms): 145 to 254 s each on 16 vCPUs (AMD EPYC, Intel Xeon).", "r²SCAN optical spectrum in VASP, 4 runs (96 to 104 atoms): 697 to 856 s each on 16 vCPUs (AMD EPYC)."]}